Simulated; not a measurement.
{"material": "TaCr₂ on AlGaAs₂(001)", "family": "metallic compounds on III–V and II–VI semiconductors", "design": {"semiconductor": "AlGaAs2", "face": "(001)", "contact": "TaCr2"}, "name": "TaCr₂ on AlGaAs₂(001)", "semiconductor": "AlGaAs2", "semiconductor_face": "(001)", "contact": "TaCr2", "contact_structure": "relaxed from COD 1527318", "contact_space_group": "P6_3/mmc", "spin": "none, so any magnetic order is left out", "terminating_element": null, "segregated_element": null, "method": "Periodic cells of alternating semiconductor and contact, each with two interfaces and its own orientation of the contact, which takes the strain. The learned potential PET-MAD chose each cell's endings and arrangement. Our DFT code then relaxed all but the semiconductor's middle in r²SCAN (PAW, 480 eV). A barrier joins r²SCAN's Fermi level to the bulk's HSE06 band edges through the electrostatic potential in that middle, with spin–orbit coupling in the valence edge. It and the interface energy are means of the cell's two interfaces. The interface energy is against the bulk semiconductor and the strained contact, whose strain energy is the learned potential's, at the chemical potentials given, which are in the middle of any range that is left free, and against the pure element for any added atoms. That with no reservoir has each cell at the potentials that favour it least, of those that the two crystals allow with the difference between the two mixed elements held as given. A relaxation has settled once its forces are under 0.12 eV/Å and the next step promises under 0.03 eV, or once they are under 0.35 eV/Å and two steps have gained under 0.03 eV.", "check_against_measurements": {"summary": "This method failed its comparison with measurements on such contacts. Against 47 published barriers of cleanly laid contacts on III–V crystals, nearly all pure metals and two on an antimony-covered face, it was 0.30 eV off (root mean square), and 0.19 eV too low on average. The difference between two contacts on one crystal was 0.22 eV off, which is worse than the 0.17 eV of predicting none, though the difference between two semiconductors under one metal did beat that. These compounds, the ordered alloys and interface energies are unchecked. So these values are this method's, and aren't known to be a real contact's.", "properties": {}}, "notes": ["with one cell, the barrier is that of the arrangement found, and another search could give a different one", "arsenic's chemical potential is against its layers as r²SCAN relaxed them, which lie much further apart than in grey arsenic", "every interface is clean and at 0 K; the search lets the outer 3 to 4 Å of each crystal mix, which for a reactive metal can take up most or all of the contact, as that may be only 11 Å thick", "the search is short and can miss the lowest arrangement, and the barriers have no image lowering or band bending", "the k-mesh is shifted to leave out the zone's centre, so states at a band's very edge aren't sampled; a negative barrier means that the Fermi level lies in the band, and its size is rough", "VASP supplied the band edges' small steps from the k-mesh to the true extrema, and the spin–orbit shift", "the two mixed elements' chemical potentials differ as the energies of formation of AlAs and GaAs do, or as nearly as the contact allows", "AlGaAs₂ is an ordered crystal, which stands for the alloy with equal parts", "a parent compound's calculated gap is 0.2 to 0.4 eV too narrow, so this crystal's is probably narrower than the real alloy's"], "caution": "Some of these results are doubtful; see the notes after them.", "electron_barrier_eV": 1.04, "hole_barrier_eV": 0.7, "hse06_band_gap_eV": 1.74, "interface_energy_J_per_m2": 1.18, "interface_energy_with_no_reservoir_J_per_m2": 1.49, "values_are": "means over the cells", "cells_without_a_result": 0, "barrier_standard_error_eV": 0.14, "barrier_standard_error_is": "from the 0.14 eV by which such a contact's cells usually scatter", "chemical_potentials_against_the_elements_eV": {"Al": -0.79, "Ga": -0.45, "As": -0.45, "Ta": -0.16, "Cr": -0.08}, "cells": [{"contact_face": "(0001)", "contact_strains_percent": [-1.1, -4.8], "area_angstrom2": 96.7, "formula": "Al24As55Cr82Ga24Ta45", "electron_barrier_eV": 1.04, "hole_barrier_eV": 0.7, "interface_energy_J_per_m2": 1.18, "rough_electron_barriers_at_the_semiconductors_upper_and_lower_faces_from_the_field_in_its_middle_eV": [0.92, 1.15], "k_mesh": [4, 2, 1], "largest_force_eV_per_angstrom": 0.093, "relaxation_settled": true, "thickest_mixed_layer_angstrom": 0.3, "contact_atoms": 127, "contact_atoms_over_3.6_angstrom_from_the_semiconductors": 87, "structure_from_the_learned_potential": {"lattice_angstrom": [[-8.029, 0.0, 0.0], [-4.015, -12.044, 0.0], [0.7, -0.599, 41.373]], "species": ["Cr", "Cr", "Cr", "Cr", "Cr", "Cr", "Cr", "Cr", "Cr", "Cr", "Cr", "Cr", "Cr", "Cr", "Cr", "Ta", "Ta", "Ta", "Ta", "Ta", "As", "Cr", "Cr", "Cr", "Cr", "Ta", "Ta", "Ta", "Ta", "Ta", "As", "As", "As", "As", "As", "Al", "Al", "Al", "Al", "Al", "Al", "As", "As", "As", "As", "As", "As", "Ga", "Ga", "Ga", "Ga", "Ga", "Ga", "As", "As", "As", "As", "As", "As", "Al", "Al", "Al", "Al", "Al", "Al", "As", "As", "As", "As", "As", "As", "Ga", "Ga", "Ga", "Ga", "Ga", "Ga", "As", "As", "As", "As", "As", "As", "Al", "Al", "Al", "Al", "Al", "Al", "As", "As", "As", "As", "As", "As", "Ga", "Ga", "Ga", "Ga", "Ga", "Ga", "As", "As", "As", "As", "As", "As", "Al", "Al", "Al", "Al", "Al", "Al", "As", "As", "As", "As", "As", "As", "Ga", "Ga", "Ga", "Ga", "Ga", "Ga", "As", "Cr", "Cr", "As", "As", "As", "As", "As", "As", "Cr", "Ta", "Ta", "Ta", "Ta", "Ta", "Cr", "Cr", "Cr", "Cr", "Cr", "Cr", "Cr", "Cr", "Cr", "Cr", "Cr", "Cr", "Cr", "Cr", "Cr", "Ta", "Ta", "Ta", "Ta", "Ta", "Cr", "Cr", "Cr", "Cr", "Cr", "Ta", "Ta", "Ta", "Ta", "Ta", "Cr", "Cr", "Cr", "Cr", "Cr", "Cr", "Cr", "Cr", "Cr", "Cr", "Cr", "Cr", "Cr", "Cr", "Cr", "Ta", "Ta", "Ta", "Ta", "Ta", "Cr", "Cr", "Cr", "Cr", "Cr", "Ta", "Ta", "Ta", "Ta", "Ta", "Cr", "Cr", "Cr", "Cr", "Cr", "Cr", "Cr", "Cr", "Cr", "Cr", "Cr", "Cr", "Cr", "Cr", "Cr", "Ta", "Ta", "Ta", "Ta", "Ta", "Cr", "Cr", "Cr", "Cr", "Cr", "Ta", "Ta", "Ta", "Ta", "Ta"], "cartesian_positions_angstrom": [[-7.623, -10.667, -14.984], [-3.596, -10.595, -14.975], [-9.608, -11.85, -14.957], [-3.608, -0.99, -14.939], [-7.632, -1.049, -14.944], [-5.579, -9.406, -14.931], [-3.601, -8.225, -14.892], [-7.636, -5.85, -14.868], [-7.614, -8.21, -14.883], [-3.624, -5.775, -14.858], [-9.6, -7.033, -14.864], [-1.586, -2.22, -14.88], [-5.598, -4.596, -14.848], [-7.642, -3.401, -14.854], [-3.615, -3.42, -14.833], [-5.578, -11.8, -13.587], [-9.586, -9.448, -13.434], [-5.586, -6.988, -13.353], [-1.582, -4.652, -13.339], [-5.617, -2.202, -13.359], [-11.006, -11.831, -12.827], [-6.971, -9.566, -12.808], [-2.98, -6.956, -12.722], [-2.983, -2.072, -12.72], [-6.996, -4.733, -12.709], [-8.349, -11.819, -12.517], [-4.28, -9.416, -12.489], [-8.289, -7.097, -12.405], [-8.39, -2.149, -12.401], [-4.303, -4.565, -12.373], [-2.08, -0.155, -11.079], [-6.205, -8.242, -11.002], [-10.242, -8.416, -11.008], [-2.181, -3.562, -10.973], [-6.426, -3.31, -10.922], [-4.637, -1.654, -10.599], [-6.236, -5.856, -10.307], [-2.208, -5.944, -10.277], [-9.605, -10.672, -10.125], [-5.94, -10.222, -9.577], [-1.711, -1.88, -9.236], [-4.175, -5.999, -8.747], [-8.182, -5.957, -8.722], [-3.742, -10.23, -8.585], [-7.555, -1.94, -8.41], [-8.007, -10.056, -8.363], [-3.921, -1.944, -8.304], [-3.998, -8.056, -7.27], [-8.068, -3.989, -7.159], [-8.057, -7.91, -7.158], [-4.078, -4.117, -7.126], [-8.004, -0.036, -6.995], [-8.022, -11.996, -6.92], [-10.065, -8.007, -5.728], [-2.042, -4.032, -5.704], [-6.002, -8.021, -5.757], [-6.066, -4.044, -5.682], [-10.033, -12.036, -5.573], [-5.99, -12.038, -5.593], [-10.037, -10.037, -4.256], [-2.007, -6.022, -4.256], [-6.022, -10.037, -4.256], [-6.022, -6.022, -4.256], [-6.022, -2.007, -4.256], [-2.007, -2.007, -4.256], [-8.029, -10.037, -2.844], [-8.029, -6.022, -2.844], [-4.015, -10.037, -2.844], [-4.015, -6.022, -2.844], [-4.015, -2.007, -2.844], [-8.029, -2.007, -2.844], [-8.029, -8.029, -1.422], [-8.029, -4.015, -1.422], [-4.015, -8.029, -1.422], [-4.015, -4.015, -1.422], [-8.029, -12.044, -1.422], [0.0, 0.0, -1.422], [-10.037, -8.029, 0.0], [-2.007, -4.015, 0.0], [-6.022, -8.029, 0.0], [-6.022, -4.015, 0.0], [-10.037, -12.044, 0.0], [-6.022, -12.044, 0.0], [-10.037, -10.037, 1.411], [-2.007, -6.022, 1.411], [-6.022, -10.037, 1.411], [-6.022, -6.022, 1.411], [-6.022, -2.007, 1.411], [-2.007, -2.007, 1.411], [-8.029, -10.037, 2.822], [-8.029, -6.022, 2.822], [-4.015, -10.037, 2.822], [-4.015, -6.022, 2.822], [-4.015, -2.007, 2.822], [-8.029, -2.007, 2.822], [-8.029, -8.029, 4.245], [-8.029, -4.015, 4.245], [-4.015, -8.029, 4.245], [-4.015, -4.015, 4.245], [-8.029, -12.044, 4.245], [0.0, 0.0, 4.245], [-10.028, -8.004, 5.675], [-2.006, -3.976, 5.656], [-6.03, -8.061, 5.689], [-6.021, -4.059, 5.656], [-10.029, -12.075, 5.676], [-6.03, -12.021, 5.691], [-10.045, -10.038, 7.049], [-6.03, -6.054, 7.084], [-10.034, -5.959, 7.067], [-6.021, -2.076, 7.068], [-2.017, -1.983, 7.089], [-6.074, -10.04, 7.154], [-4.015, -6.023, 8.472], [-8.031, -2.029, 8.479], [-4.012, -10.045, 8.51], [-8.03, -5.986, 8.515], [-4.02, -2.064, 8.518], [-8.101, -10.046, 8.585], [-7.342, -0.029, 9.733], [-3.327, -8.018, 9.734], [-8.548, -7.976, 9.936], [-4.538, -0.074, 9.937], [-3.907, -4.049, 10.04], [-7.921, -4.009, 10.049], [-9.203, -5.57, 11.94], [-10.207, -7.815, 11.953], [-6.201, -0.212, 11.956], [-5.179, -2.451, 11.948], [-0.776, -0.142, 11.979], [-4.782, -7.862, 11.984], [-2.254, -2.73, 11.974], [-6.273, -5.281, 11.976], [-8.885, -10.037, 12.067], [-6.266, -10.024, 12.174], [-3.66, -5.211, 12.572], [-7.673, -2.794, 12.573], [-3.54, -0.377, 12.632], [-7.559, -7.64, 12.636], [-3.468, -10.028, 12.721], [-1.606, -4.054, 14.062], [-5.623, -3.965, 14.065], [-7.648, -5.216, 14.097], [-3.631, -2.802, 14.101], [-1.556, -1.568, 14.142], [-5.572, -6.45, 14.145], [-7.585, -0.395, 14.186], [-3.568, -7.62, 14.189], [-9.549, -8.841, 14.229], [-9.552, -11.225, 14.232], [-5.532, -8.82, 14.237], [-7.568, -10.031, 14.239], [-5.531, -11.242, 14.237], [-9.622, -6.446, 14.213], [-5.605, -1.573, 14.215], [-7.622, -2.819, 15.642], [-3.56, -0.403, 15.686], [-3.548, -10.031, 15.742], [-7.576, -7.617, 15.688], [-3.607, -5.201, 15.644], [-6.26, -5.208, 16.137], [-2.245, -2.814, 16.136], [-6.24, -0.406, 16.228], [-6.22, -10.032, 16.24], [-10.255, -7.614, 16.229], [-4.909, -2.814, 16.693], [-0.876, -0.408, 16.734], [-8.888, -10.032, 16.759], [-4.891, -7.612, 16.738], [-8.924, -5.208, 16.693], [-6.926, -1.646, 18.251], [-6.914, -11.271, 18.27], [-10.929, -8.843, 18.276], [-6.924, -6.43, 18.248], [-2.915, -4.033, 18.232], [-8.898, -2.813, 18.234], [-4.866, -0.408, 18.265], [-4.865, -10.03, 18.279], [-8.881, -7.611, 18.268], [-4.883, -5.208, 18.238], [-6.929, -3.992, 18.229], [-2.908, -1.592, 18.243], [-10.927, -11.219, 18.274], [-6.912, -8.792, 18.276], [-2.911, -6.377, 18.257], [-4.898, -2.813, 19.789], [-0.879, -0.404, 19.798], [-8.904, -10.029, 19.813], [-4.895, -7.613, 19.81], [-8.914, -5.21, 19.793], [-6.244, -5.213, 20.306], [-2.23, -2.81, 20.301], [-6.243, -0.402, 20.313], [-6.239, -10.031, 20.32], [-10.256, -7.617, 20.321], [-7.591, -2.814, 20.817], [-3.576, -0.403, 20.817], [-3.573, -10.028, 20.823], [-7.59, -7.614, 20.833], [-3.576, -5.211, 20.828], [-5.565, -1.637, 22.362], [-5.563, -11.26, 22.346], [-9.575, -8.84, 22.368], [-5.563, -6.434, 22.379], [-1.552, -4.039, 22.373], [-3.602, -2.812, 22.367], [-7.61, -0.399, 22.352], [-7.611, -10.024, 22.364], [-3.598, -7.61, 22.377], [-7.616, -5.214, 22.376], [-5.565, -3.993, 22.371], [-1.551, -1.588, 22.349], [-9.577, -11.208, 22.361], [-5.564, -8.789, 22.373], [-9.58, -6.388, 22.38], [-7.595, -2.822, 23.897], [-3.581, -0.403, 23.878], [-3.573, -10.014, 23.883], [-7.588, -7.612, 23.92], [-3.576, -5.213, 23.927], [-6.248, -5.211, 24.461], [-2.231, -2.817, 24.438], [-6.244, -0.4, 24.406], [-6.237, -10.018, 24.416], [-10.258, -7.616, 24.454], [-4.902, -2.819, 24.943], [-0.888, -0.399, 24.849], [-8.907, -10.02, 24.911], [-4.894, -7.608, 24.958], [-8.918, -5.217, 24.968]]}, "structure_relaxed_in_r2scan": {"lattice_angstrom": [[-8.029, 0.0, 0.0], [-4.015, -12.044, 0.0], [0.695, -0.588, 41.397]], "species": ["Cr", "Cr", "Cr", "Cr", "Cr", "Cr", "Cr", "Cr", "Cr", "Cr", "Cr", "Cr", "Cr", "Cr", "Cr", "Ta", "Ta", "Ta", "Ta", "Ta", "As", "Cr", "Cr", "Cr", "Cr", "Ta", "Ta", "Ta", "Ta", "Ta", "As", "As", "As", "As", "As", "Al", "Al", "Al", "Al", "Al", "Al", "As", "As", "As", "As", "As", "As", "Ga", "Ga", "Ga", "Ga", "Ga", "Ga", "As", "As", "As", "As", "As", "As", "Al", "Al", "Al", "Al", "Al", "Al", "As", "As", "As", "As", "As", "As", "Ga", "Ga", "Ga", "Ga", "Ga", "Ga", "As", "As", "As", "As", "As", "As", "Al", "Al", "Al", "Al", "Al", "Al", "As", "As", "As", "As", "As", "As", "Ga", "Ga", "Ga", "Ga", "Ga", "Ga", "As", "As", "As", "As", "As", "As", "Al", "Al", "Al", "Al", "Al", "Al", "As", "As", "As", "As", "As", "As", "Ga", "Ga", "Ga", "Ga", "Ga", "Ga", "As", "Cr", "Cr", "As", "As", "As", "As", "As", "As", "Cr", "Ta", "Ta", "Ta", "Ta", "Ta", "Cr", "Cr", "Cr", "Cr", "Cr", "Cr", "Cr", "Cr", "Cr", "Cr", "Cr", "Cr", "Cr", "Cr", "Cr", "Ta", "Ta", "Ta", "Ta", "Ta", "Cr", "Cr", "Cr", "Cr", "Cr", "Ta", "Ta", "Ta", "Ta", "Ta", "Cr", "Cr", "Cr", "Cr", "Cr", "Cr", "Cr", "Cr", "Cr", "Cr", "Cr", "Cr", "Cr", "Cr", "Cr", "Ta", "Ta", "Ta", "Ta", "Ta", "Cr", "Cr", "Cr", "Cr", "Cr", "Ta", "Ta", "Ta", "Ta", "Ta", "Cr", "Cr", "Cr", "Cr", "Cr", "Cr", "Cr", "Cr", "Cr", "Cr", "Cr", "Cr", "Cr", "Cr", "Cr", "Ta", "Ta", "Ta", "Ta", "Ta", "Cr", "Cr", "Cr", "Cr", "Cr", "Ta", "Ta", "Ta", "Ta", "Ta"], "cartesian_positions_angstrom": [[-7.618, -10.662, -14.948], [-3.594, -10.605, -14.959], [-9.586, -11.86, -14.944], [-3.604, -1.006, -14.929], [-7.63, -1.052, -14.941], [-5.585, -9.411, -14.942], [-3.592, -8.235, -14.913], [-7.613, -5.861, -14.908], [-7.591, -8.21, -14.905], [-3.603, -5.793, -14.893], [-9.597, -7.053, -14.888], [-1.587, -2.236, -14.899], [-5.598, -4.602, -14.872], [-7.638, -3.407, -14.883], [-3.593, -3.445, -14.876], [-5.579, -11.82, -13.584], [-9.592, -9.465, -13.426], [-5.566, -7.012, -13.412], [-1.554, -4.659, -13.406], [-5.605, -2.199, -13.37], [-10.995, -11.846, -12.778], [-6.975, -9.63, -12.809], [-2.96, -6.912, -12.765], [-2.979, -2.064, -12.741], [-6.96, -4.78, -12.757], [-8.346, -11.838, -12.52], [-4.29, -9.422, -12.536], [-8.266, -7.09, -12.482], [-8.37, -2.185, -12.459], [-4.266, -4.579, -12.454], [-2.089, -0.161, -11.077], [-6.189, -8.216, -11.038], [-10.273, -8.394, -11.029], [-2.147, -3.6, -11.016], [-6.401, -3.328, -10.957], [-4.696, -1.614, -10.571], [-6.289, -5.839, -10.296], [-2.272, -5.966, -10.255], [-9.571, -10.633, -10.18], [-5.927, -10.194, -9.609], [-1.716, -1.906, -9.284], [-4.23, -5.994, -8.735], [-8.227, -5.962, -8.719], [-3.722, -10.212, -8.592], [-7.568, -1.942, -8.402], [-7.997, -10.043, -8.378], [-3.924, -1.968, -8.304], [-4.015, -8.049, -7.264], [-8.067, -3.997, -7.155], [-8.073, -7.908, -7.15], [-4.08, -4.127, -7.111], [-7.99, -0.025, -7.003], [-8.008, -11.997, -6.94], [-10.08, -8.008, -5.72], [-2.04, -4.031, -5.697], [-6.017, -8.024, -5.748], [-6.07, -4.042, -5.674], [-10.02, -12.032, -5.584], [-5.98, -12.035, -5.603], [-10.037, -10.037, -4.256], [-2.007, -6.022, -4.256], [-6.022, -10.037, -4.256], [-6.022, -6.022, -4.256], [-6.022, -2.007, -4.256], [-2.007, -2.007, -4.256], [-8.029, -10.037, -2.844], [-8.029, -6.022, -2.844], [-4.015, -10.037, -2.844], [-4.015, -6.022, -2.844], [-4.015, -2.007, -2.844], [-8.029, -2.007, -2.844], [-8.029, -8.029, -1.422], [-8.029, -4.015, -1.422], [-4.015, -8.029, -1.422], [-4.015, -4.015, -1.422], [-8.029, -12.044, -1.422], [0.0, 0.0, -1.422], [-10.037, -8.029, 0.0], [-2.007, -4.015, 0.0], [-6.022, -8.029, 0.0], [-6.022, -4.015, 0.0], [-10.037, -12.044, 0.0], [-6.022, -12.044, 0.0], [-10.037, -10.037, 1.411], [-2.007, -6.022, 1.411], [-6.022, -10.037, 1.411], [-6.022, -6.022, 1.411], [-6.022, -2.007, 1.411], [-2.007, -2.007, 1.411], [-8.029, -10.037, 2.822], [-8.029, -6.022, 2.822], [-4.015, -10.037, 2.822], [-4.015, -6.022, 2.822], [-4.015, -2.007, 2.822], [-8.029, -2.007, 2.822], [-8.029, -8.029, 4.245], [-8.029, -4.015, 4.245], [-4.015, -8.029, 4.245], [-4.015, -4.015, 4.245], [-8.029, -12.044, 4.245], [0.0, 0.0, 4.245], [-10.028, -7.998, 5.669], [-2.005, -3.964, 5.652], [-6.028, -8.054, 5.687], [-6.019, -4.065, 5.651], [-10.028, -12.077, 5.67], [-6.028, -12.02, 5.688], [-10.036, -10.037, 7.039], [-6.018, -6.053, 7.099], [-10.015, -5.947, 7.062], [-6.0, -2.083, 7.063], [-2.003, -1.977, 7.102], [-6.07, -10.037, 7.144], [-3.986, -6.01, 8.485], [-7.999, -2.021, 8.49], [-4.004, -10.037, 8.493], [-8.022, -5.97, 8.532], [-4.008, -2.059, 8.534], [-8.096, -10.036, 8.576], [-7.304, 0.001, 9.714], [-3.291, -8.029, 9.712], [-8.589, -7.974, 9.923], [-4.576, -0.054, 9.922], [-3.893, -4.033, 10.059], [-7.91, -3.999, 10.062], [-9.223, -5.572, 11.94], [-10.227, -7.827, 11.981], [-6.209, -0.188, 11.986], [-5.203, -2.444, 11.942], [-0.805, -0.139, 11.93], [-4.817, -7.872, 11.93], [-2.236, -2.721, 11.951], [-6.253, -5.292, 11.953], [-8.885, -10.027, 12.066], [-6.296, -10.019, 12.222], [-3.646, -5.226, 12.645], [-7.656, -2.787, 12.646], [-3.572, -0.389, 12.648], [-7.588, -7.622, 12.651], [-3.475, -10.03, 12.758], [-1.614, -4.034, 14.069], [-5.628, -3.983, 14.07], [-7.627, -5.198, 14.119], [-3.611, -2.818, 14.119], [-1.565, -1.583, 14.161], [-5.584, -6.434, 14.163], [-7.598, -0.412, 14.161], [-3.581, -7.603, 14.16], [-9.572, -8.81, 14.21], [-9.57, -11.249, 14.207], [-5.572, -8.797, 14.207], [-7.55, -10.029, 14.199], [-5.57, -11.267, 14.209], [-9.598, -6.414, 14.221], [-5.578, -1.599, 14.221], [-7.617, -2.808, 15.678], [-3.565, -0.399, 15.694], [-3.564, -10.03, 15.728], [-7.58, -7.616, 15.698], [-3.603, -5.206, 15.679], [-6.257, -5.208, 16.17], [-2.242, -2.805, 16.168], [-6.245, -0.403, 16.218], [-6.226, -10.029, 16.245], [-10.259, -7.616, 16.22], [-4.907, -2.814, 16.697], [-0.884, -0.397, 16.717], [-8.897, -10.032, 16.726], [-4.898, -7.621, 16.718], [-8.923, -5.204, 16.697], [-6.924, -1.628, 18.25], [-6.921, -11.267, 18.266], [-10.93, -8.848, 18.261], [-6.929, -6.43, 18.248], [-2.909, -4.027, 18.24], [-8.906, -2.802, 18.238], [-4.886, -0.404, 18.26], [-4.883, -10.03, 18.269], [-8.903, -7.617, 18.263], [-4.891, -5.214, 18.242], [-6.927, -3.986, 18.238], [-2.917, -1.581, 18.249], [-10.933, -11.212, 18.263], [-6.921, -8.79, 18.272], [-2.916, -6.382, 18.25], [-4.904, -2.813, 19.82], [-0.883, -0.4, 19.818], [-8.913, -10.028, 19.835], [-4.902, -7.614, 19.824], [-8.918, -5.204, 19.815], [-6.249, -5.212, 20.311], [-2.236, -2.806, 20.308], [-6.246, -0.397, 20.319], [-6.249, -10.031, 20.314], [-10.263, -7.612, 20.316], [-7.597, -2.807, 20.801], [-3.582, -0.398, 20.807], [-3.579, -10.022, 20.803], [-7.596, -7.613, 20.814], [-3.582, -5.209, 20.812], [-5.567, -1.634, 22.379], [-5.573, -11.253, 22.355], [-9.581, -8.843, 22.374], [-5.575, -6.429, 22.376], [-1.558, -4.038, 22.375], [-3.595, -2.808, 22.374], [-7.614, -0.393, 22.363], [-7.605, -10.026, 22.371], [-3.594, -7.61, 22.371], [-7.608, -5.212, 22.376], [-5.575, -3.987, 22.38], [-1.562, -1.586, 22.361], [-9.585, -11.205, 22.376], [-5.569, -8.787, 22.369], [-9.593, -6.393, 22.376], [-7.605, -2.811, 23.907], [-3.572, -0.398, 23.911], [-3.585, -10.018, 23.893], [-7.596, -7.612, 23.923], [-3.582, -5.212, 23.932], [-6.254, -5.197, 24.458], [-2.237, -2.818, 24.435], [-6.246, -0.398, 24.414], [-6.248, -10.012, 24.416], [-10.264, -7.632, 24.45], [-4.91, -2.801, 24.941], [-0.887, -0.39, 24.863], [-8.919, -10.038, 24.909], [-4.897, -7.602, 24.913], [-8.918, -5.224, 24.923]]}}], "notes_on_the_results": {"notes": ["in cell 1 the two interfaces together are rich in the semiconductor's anions, as the search could choose among a face's endings and add atoms; a real contact with fewer to draw on could have another barrier", "the search could add or remove atoms at the chemical potentials given, as if from a reservoir, and the interface energy includes what that gained; had the two crystals been their only source, with pure elements left over or the alloy's proportions shifted, the same cells would give 1.49 J/m², or less if those elements reacted in turn", "along (001) this ordered alloy is a stack of pure planes, and the search tried only three of each face's four endings, so which parent compound's layer meets the contact, and a surplus of up to a plane, may come from that limit or from only a slight preference"]}, "run_times": ["structure search with the learned potential PET-MAD (230 atoms): 1,533 s on 16 vCPUs (AMD EPYC).", "r²SCAN relaxation in our DFT code (230 atoms): 353 s on 60 vCPUs (AMD EPYC).", "r²SCAN single point in our DFT code (230 atoms): 579 s on 60 vCPUs (AMD EPYC)."]}